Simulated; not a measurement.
{"formula": "ScMg2", "space_group": "I4/mmm", "property": "plasma frequency and Fermi velocity", "method": {"name": "r²SCAN", "program": "The DFT code and BoltzTraP2 26.3.1", "known_error": "In our tests on 28 metals, its plasma frequencies missed the measured ones by 13% in the median and were mostly too high, most of all in the magnets Fe and FeSn, at 1.7 and 2.6 times the measured."}, "notes": ["BoltzTraP2 interpolated the bands from 264 irreducible k-points. The sums over the Fermi surface are at 300 K, without spin–orbit coupling. The plasma frequency is Drude's, unscreened. All electrons are taken to have one mean free path λ, which isn't calculated. Correlations that make electrons heavier are left out."], "values": {"plasma_frequency_eV": 4.86, "rms_fermi_velocity_1e5_m_per_s": 5.43, "resistivity_times_mean_free_path_1e-16_ohm_m2": 11.9, "lowest_plasma_frequency_eV": 4.2, "highest_plasma_frequency_eV": 5.15, "resistivity_times_mean_free_path_along_best_axis_1e-16_ohm_m2": 11.0, "resistivity_times_mean_free_path_along_worst_axis_1e-16_ohm_m2": 14.4}, "structure": {"cell": {"a": 3.214, "c": 13.381}, "sites": [["Sc", "2a", 0, 0, 0], ["Mg", "4e", 0, 0, 0.3314]], "relaxed_in": "r²SCAN", "starting_structure": "a calculated one from the Alexandria database"}, "ground_state": {"method": "r²SCAN", "program": "dft", "energy_above_hull_meV_per_atom": 6, "magnetic_order": "none"}, "notes_on_the_results": {"notes": ["The plasma frequency is 5.15 eV in the ab plane and 4.20 along c, with a root mean square of 4.86. On their own k-mesh, these sums have 0.70 states per eV and atom at the Fermi level.", "The resistivity times λ is 11.0 × 10⁻¹⁶ Ω m² in the ab plane and 14.4 along c, with a harmonic mean of 11.9."]}, "run_times": {"this_property": ["r²SCAN single point with band energies, 3 runs (3 atoms, 576 k-points): from 6 s (bands at 108 k-points) to 7 s (bands at 320 k-points) on 4 vCPUs (AMD EPYC), summing to 20 s.", "BoltzTraP2, band interpolation and Boltzmann transport, 2 runs (3 atoms, 4 bands): 12 s (264 irreducible k-points) and 13 s (108 irreducible k-points) on 4 vCPUs (AMD EPYC).", "Together these used 3.0 vCPU-minutes."]}}